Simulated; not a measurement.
{"formula": "GdAlO3", "space_group": "Imma", "property": "lattice thermal conductivity", "of": {"temperature_K": 300}, "method": {"name": "harmonic phonons by finite displacements in r²SCAN", "program": "Our DFT code for the forces and phonopy 4.13 for the interpolation, with our own scripts for the force constants and sums", "known_error": "In our tests of r²SCAN, 11 of 136 crystals with a measured structure had an imaginary mode, and in 7 crystals whose lowest mode was at 20i to 73i cm⁻¹, VASP's lay within 9 cm⁻¹ of it."}, "notes": ["Wavevectors q are in the reciprocal axes of the conventional cell. After ≡ comes the shortest equivalent one.", "The remaining notes are on the crystal's structure and ground state.", "The gap in r²SCAN is typically 20 to 30% too narrow, by our tests.", "r²SCAN can choose the wrong magnetic order, or give one to a crystal that really has none."], "caution": "Some of these results are doubtful; see the notes after them.", "structure": {"cell": {"a": 5.238, "b": 7.44, "c": 5.287}, "sites": [["Gd", "4e", 0, 0.25, 0.4908], ["Al", "4a", 0, 0, 0], ["O", "4e", 0, 0.25, 0.9221], ["O", "8g", 0.25, 0.0424, 0.25]], "relaxed_in": "r²SCAN", "starting_structure": "a guess, made by putting other elements into another crystal's structure, and relaxing or resizing it with learned potentials"}, "values": {"conductivity_W_per_m_K": null}, "ground_state": {"method": "r²SCAN", "program": "our DFT code", "energy_above_hull_meV_per_atom": 10, "magnetic_order": "antiferromagnetic"}, "notes_on_the_results": {"notes": ["No conductivity was calculated, since the Boltzmann equation needs every phonon to be real.", "There are imaginary modes at 1 of the 5 wavevectors that were calculated. The lowest calculated mode is 84i cm⁻¹ at the zone-boundary point q = (0, 0, 1) ≡ (0, 1, 0). It has 56% of its kinetic energy on Gd and 44% on O. O moves furthest. So the crystal would distort at 0 K, unless zero-point motion prevents it. Heat can make such a structure stable, which harmonic phonons can't show.", "The remaining notes are on the crystal's structure and ground state.", "The crystal lies 10 meV per atom above another structure of this formula, a measured one (COD 2014561) in space group Pnma."]}, "run_times": {"this_property": ["Our DFT code, r²SCAN single point, 13 runs (10 atoms, 128 k-points, spin-polarised): 23 to 37 s each on 4 vCPUs (AMD EPYC), summing to 6.6 min.", "Our DFT code, r²SCAN single point, 33 runs (20 atoms, 64 k-points, spin-polarised): 15 to 21 s each on 16 vCPUs, summing to 9.5 min.", "Our DFT code, PBEsol single point, 2 runs (10 atoms, spin-polarised): 11 s (108 k-points) and 16 s (7×7×7 k-mesh) on 4 vCPUs (AMD EPYC).", "Our DFT code, PBEsol relaxation (10 atoms, 108 k-points, spin-polarised, 5 steps): 14 s on 4 vCPUs (AMD EPYC).", "Our DFT code, PBEsol single point with band energies, 2 runs (10 atoms, 7×7×7 k-mesh, spin-polarised): 18 s (bands at 27 k-points) and 25 s (bands at 96 k-points) on 4 vCPUs (AMD EPYC).", "Our DFT code, PBEsol DFPT permittivity and Born charges with their ground state (10 atoms, 108 k-points, further k-points of its own for the field's response, spin-polarised): 21 s on 16 vCPUs (AMD EPYC).", "phonopy, phonon spectrum and thermal properties from given force constants (10 atoms): 3 s on 4 vCPUs (Intel Xeon).", "phonopy, phonon density of states from given force constants (10 atoms): 2 s on 4 vCPUs (Intel Xeon).", "Together these used 3.2 vCPU-hours."]}}